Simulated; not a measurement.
{"formula": "YSbS3", "space_group": "P2_1/m", "property": "Seebeck coefficient against doping and temperature", "of": {"carriers": "electrons"}, "method": {"name": "Boltzmann equation at a constant relaxation time, on r²SCAN's bands with spin–orbit coupling and without rVV10", "program": "The DFT code and BoltzTraP2 26.3.1", "known_error": "In our tests on 18 doped crystals with gaps under 1 eV in r²SCAN, it missed 76 measured coefficients by 24 μV/K in the median, and nine in ten by under 100."}, "notes": ["BoltzTraP2 interpolated the bands from 410 k-points that symmetry leaves distinct, and misses further points near the edges by about 1 meV.", "Each mass is that of one parabolic band with as many electrons and the same conductivity or Seebeck coefficient. Those are of the electrons alone, and count the undoped crystal's own among them.", "While one sign of carrier conducts, the coefficient depends on how the relaxation time changes with energy, and not on its length. The second set of values has scattering in proportion to the density of states, which in doped crystals missed measurements by more, nearly always falling short, and sometimes had the wrong sign.", "The highest power factor is sought among the dopings of 10¹⁷ to 10²¹ per cm³ that give the coefficient the carriers' own sign, and leave the Fermi level within 0.5 eV of the gap.", "Doping only moves the Fermi level in the static crystal's bands, which is crude at 10²¹ per cm³. Phonon drag and polarons are left out, and whether the crystal can be so doped or so heated isn't calculated.", "The remaining notes are on the crystal's structure and ground state.", "Without spin–orbit coupling, a narrow gap in r²SCAN+rVV10 of a compound of Sb, Te, Hg or Tl can be too wide as well as too narrow."], "caution": "Some of these results are doubtful; see the notes after them.", "values": {"net_doping_per_cm3": [1e+18, 1e+19, 1e+20, 1e+21], "seebeck_coefficient_microvolt_per_K": {"300 K": [-584, -386, -192, -31], "600 K": [-647, -448, -250, -58], "900 K": [-530, -476, -279, -78]}, "seebeck_coefficient_with_scattering_by_density_of_states_microvolt_per_K": {"300 K": [-552, -356, -177, -41], "600 K": [-640, -442, -248, -74], "900 K": [-492, -480, -286, -93]}, "seebeck_coefficient_by_axis_microvolt_per_K": {"best conducting": {"300 K": [-585, -388, -193, -34], "600 K": [-649, -450, -252, -62], "900 K": [-586, -480, -283, -83]}, "second": {"300 K": [-575, -377, -185, -13], "600 K": [-631, -433, -234, -22], "900 K": [-426, -450, -253, -32]}, "third": {"300 K": [-589, -392, -206, -13], "600 K": [-653, -457, -258, -26], "900 K": [221, -445, -273, -52]}}, "conductivity_over_relaxation_time_1e18_per_ohm_m_s": {"300 K": [0.033, 0.33, 3.3, 31], "600 K": [0.032, 0.32, 3.2, 30], "900 K": [0.039, 0.32, 3.1, 29]}, "conductivity_over_relaxation_time_by_axis_1e18_per_ohm_m_s": {"best conducting": {"300 K": [0.084, 0.84, 8.4, 82], "600 K": [0.084, 0.84, 8.4, 80], "900 K": [0.098, 0.83, 8.2, 78]}, "second": {"300 K": [0.013, 0.13, 1.3, 9.2], "600 K": [0.012, 0.12, 1.1, 8.1], "900 K": [0.014, 0.1, 1.0, 6.9]}, "third": {"300 K": [0.0017, 0.017, 0.17, 1.8], "600 K": [0.0018, 0.018, 0.19, 1.6], "900 K": [0.0053, 0.018, 0.18, 1.4]}}, "undoped_seebeck_coefficient_microvolt_per_K": {"600 K": -31, "900 K": -64}, "undoped_seebeck_coefficient_with_scattering_by_density_of_states_microvolt_per_K": {"600 K": 302, "900 K": 26}, "undoped_seebeck_coefficient_by_axis_microvolt_per_K": {"best conducting": {"600 K": -397, "900 K": -251}, "second": {"600 K": 779, "900 K": 468}, "third": {"600 K": 273, "900 K": 222}}, "undoped_conductivity_over_relaxation_time_1e18_per_ohm_m_s": {"600 K": 0.00051, "900 K": 0.022}, "undoped_conductivity_over_relaxation_time_by_axis_1e18_per_ohm_m_s": {"best conducting": {"600 K": 0.00097, "900 K": 0.047}, "second": {"600 K": 0.00036, "900 K": 0.012}, "third": {"600 K": 0.00021, "900 K": 0.0079}}, "undoped_carriers_of_each_sign_per_cm3": {"600 K": 8000000000000000.0, "900 K": 3.8e+17}, "fermi_level_above_the_conduction_band_bottom_eV": {"300 K": [-0.11, -0.05, 0.02, 0.21], "600 K": [-0.27, -0.15, -0.02, 0.21], "900 K": [-0.44, -0.27, -0.08, 0.21]}, "conductivity_mass_in_electron_masses": {"300 K": [0.85, 0.85, 0.86, 0.91], "600 K": [0.87, 0.87, 0.87, 0.94], "900 K": [0.89, 0.89, 0.9, 0.97]}, "seebeck_mass_in_electron_masses": {"300 K": [2.0, 2.0, 1.9, 1.0], "600 K": [1.6, 1.6, 1.6, 0.98], "900 K": [1.4, 1.4, 1.3, 0.9]}, "highest_power_factor_over_relaxation_time_1e10_W_per_m_K2_s": {"300 K": 13, "600 K": 24, "900 K": 31}, "doping_at_that_power_factor_per_cm3": {"300 K": 1e+20, "600 K": 3e+20, "900 K": 3e+20}, "seebeck_coefficient_at_that_power_factor_microvolt_per_K": {"300 K": -161, "600 K": -172, "900 K": -179}, "gap_of_these_bands_eV": 0.99}, "structure": {"cell": {"a": 7.529, "b": 3.992, "c": 7.664, "beta": 94.54}, "sites": [["Y", "2e", 0.0853, 0.25, 0.241], ["Sb", "2e", 0.4096, 0.25, 0.8234], ["S", "2e", 0.1298, 0.25, 0.6258], ["S", "2e", 0.462, 0.25, 0.3345], ["S", "2e", 0.8115, 0.25, 0.9727]], "relaxed_in": "r²SCAN+rVV10", "starting_structure": "a calculated one from the Alexandria database"}, "ground_state": {"method": "r²SCAN+rVV10", "program": "dft", "energy_above_hull_meV_per_atom": 32, "magnetic_order": "none"}, "notes_on_the_results": {"notes": ["The undoped crystal's own electrons and holes change the coefficient by 10 μV/K or more up to 10¹⁸ per cm³ at 900 K, and the second set's often at heavier doping and lower temperature too. Those values hang on the gap, and on giving electrons and holes the same relaxation time. r²SCAN usually makes a gap too narrow. HSE06 gives these bands a gap of 1.36 eV.", "The bands have a gap of 0.99 eV, against a gap of 1.01 eV without spin–orbit coupling.", "Within 0.3 eV of their bottom, the conduction bands have minima at the zone-boundary point k = (0, 0, 0.5) (one valley). Here k is in the reciprocal axes of the conventional cell. Valleys with a barrier of under 15 meV between them count as one.", "The undoped values hang on the gap, and the coefficient above all on the assumption that electrons and holes have the same relaxation time. At 600 and 900 K the two sets disagree even in its sign, so the bands alone don't settle it. At 600 K they hold only for a perfect crystal, since a real one's defects can outnumber so few carriers. At 300 K the gap is too wide for the sums to give them.", "The values without an axis are for grains of all orientations side by side. In so low a symmetry the axes are the conductivity's principal ones, which are found anew at each doping and temperature. It can conduct under 5% as well along the third as it does at best, so the coefficient there is of little use, and a few carriers of the other sign can set it.", "The remaining notes are on the crystal's structure and ground state.", "The crystal's relaxation moved far from the starting structure.", "The crystal's strongest bonds, judged by their lengths, formed layers before its relaxation, and now form a three-dimensional network."]}, "run_times": {"this_property": ["r²SCAN single point, 2 runs (10 atoms): 9 s (40 k-points) and 15 s (168 k-points) on 4 vCPUs (AMD EPYC).", "r²SCAN single point with band energies (10 atoms, 40 k-points, bands at 93 k-points): 6 s on 16 vCPUs (AMD EPYC).", "r²SCAN single point with band energies (10 atoms, 40 k-points, bands at 11 k-points): 7 s on 4 vCPUs (AMD EPYC).", "r²SCAN+SOC single point with band energies, 3 runs (10 atoms, 40 k-points): from 13 s (bands at 52 k-points) to 33 s (bands at 126 k-points) on 16 vCPUs (Intel Xeon), summing to 75 s.", "BoltzTraP2, band interpolation and Boltzmann transport (10 atoms, 8 bands, 410 irreducible k-points): 4 s on 4 vCPUs (AMD EPYC).", "BoltzTraP2, band interpolation and search for valleys (10 atoms, 8 bands, 410 irreducible k-points): 3 s on 4 vCPUs (AMD EPYC).", "Together these used 24 vCPU-minutes."]}}